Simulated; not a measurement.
{"formula": "Ni4GaSn", "space_group": "Pmc2_1", "property": "relaxed structure and formation energy", "method": {"name": "r²SCAN", "program": "dft", "known_error": "On alloys and other crystals with few anions or none in our tests, it missed measured formation enthalpies by 0.05 eV per atom and volumes by 1.5% on average. Its competing phases and elements may have used any of our builds. Put on one zero, their energies agreed within 0.13 meV per atom in nine of ten, but about one magnetic run in fifty ended in another state."}, "notes": ["The values with spin–orbit coupling rest on a further run, with no atom moved. All the others leave it out.", "The hull is built from a list of measured and predicted phases of these elements, in the same method. Most of those were relaxed by a learned potential and then loosely by DFT, which in a few left the potential's cell as it was.", "In our tests the cohesive energies of 22 transition metals missed by 0.4 eV per atom on average, and a compound carries its elements' errors in proportion.", "The states at the Fermi level are averaged over about 0.1 eV.", "A label such as Ni1 counts that element's sites, in the structure's order.", "The formation energy is relative to ferromagnetic fcc Ni, α-Ga and grey Sn.", "Our list of phases has no other structure of this formula, so none was compared.", "r²SCAN puts grey tin, the reference for Sn, about 0.1 eV per atom too far below white tin, the metal (against the real difference in Mehl et al., arXiv:2010.07168). So a metal's formation energy can be about 0.1 eV too high for each Sn atom, as our fit to measured intermetallics also finds, with a wide scatter. That changes its energy above the hull only where elemental Sn is a competing phase."], "values": {"formation_energy_eV_per_atom": -0.204, "energy_above_hull_meV_per_atom": 61, "cohesive_energy_eV_per_atom": 4.32, "band_gap_eV": 0.0, "states_at_fermi_level_per_eV_per_atom": 0.34, "unenhanced_sommerfeld_coefficient_mJ_per_K2_per_mol_of_atoms": 0.8, "density_g_per_cm3": 9.37, "volume_Å3_per_atom": 12.5, "magnetic_order": "none", "formation_energy_with_spin_orbit_eV_per_atom": -0.203, "band_gap_with_spin_orbit_eV": 0.0, "states_at_fermi_level_with_spin_orbit_per_eV_per_atom": 0.34, "dimensions_of_bonding": 3, "is_polar": true, "nearest_neighbours_Å": {"Ni–Ga": 2.37, "Ni–Sn": 2.53}, "neighbours": {"Ni1": "4 Sn (2 at 2.57 and 2 at 2.60 Å), 1 Ga at 2.59 Å and 7 Ni at 2.59 to 2.84 Å [cuboctahedron]", "Ni2": "3 Ga (1 at 2.37, 1 at 2.39 and 1 at 2.77 Å), 2 Sn at 2.55 Å and 7 Ni at 2.60 to 2.71 Å [cuboctahedron]", "Ni3": "2 Ga at 2.41 Å, 7 Ni at 2.52 to 2.84 Å and 3 Sn (1 at 2.53, 1 at 2.61 and 1 at 2.66 Å)", "Ni4": "4 Ga (2 at 2.48 and 2 at 2.64 Å), 7 Ni at 2.52 to 2.69 Å and 1 Sn at 2.58 Å", "Ga": "10 Ni at 2.37 to 2.77 Å", "Sn": "10 Ni at 2.53 to 2.66 Å"}, "shortest_distances_of_other_pairs_Å": {"Ga–Sn": 3.08, "Ga–Ga": 3.39, "Sn–Sn": 3.44}, "lowest_mixture_of_other_formulas": [{"formula": "Ni3Sn2", "space_group": "Pnma", "share_of_atoms": 0.417, "formation_energy_eV_per_atom": -0.215, "structure_is_from": "the Materials Project"}, {"formula": "Ni3Ga", "space_group": "Pm-3m", "share_of_atoms": 0.333, "formation_energy_eV_per_atom": -0.278, "structure_is_from": "the Materials Project"}, {"formula": "Ni2Ga", "space_group": "Pmma", "share_of_atoms": 0.25, "formation_energy_eV_per_atom": -0.333, "structure_is_by_analogy": true}], "energy_above_that_mixture_meV_per_atom": 61}, "structure": {"cell": {"a": 3.838, "b": 7.592, "c": 5.146}, "sites": [["Ni", "2a", 0, 0.0196, 0], ["Ni", "2a", 0, 0.3341, 0.448], ["Ni", "2b", 0.5, 0.1943, 0.7573], ["Ni", "2b", 0.5, 0.4807, 0.1537], ["Ga", "2a", 0, 0.355, 0.911], ["Sn", "2b", 0.5, 0.15, 0.2691]], "relaxed_in": "r²SCAN", "before_relaxation": {"source": "a guess, made by putting other elements into a structure that a learned potential had relaxed, and scaling its cell", "space_group": "Pmc2_1", "cell": {"a": 3.906, "b": 7.539, "c": 5.165}, "sites": [["Ni", "2a", 0, 0.0324, 0], ["Ni", "2a", 0, 0.311, 0.3823], ["Ni", "2b", 0.5, 0.1805, 0.7151], ["Ni", "2b", 0.5, 0.4729, 0.1106], ["Ga", "2a", 0, 0.3604, 0.8559], ["Sn", "2b", 0.5, 0.1465, 0.241]]}}, "notes_on_the_results": {"notes": ["DFT reaches this structure both by itself and after a learned potential has taken the relaxation's first steps. No distortion of lower symmetry was looked for, except any that an order of spins or orbitals brings, so the crystal may be unstable against one.", "No lower state came from starting with parallel spins."]}, "run_times": {"relaxation_and_ground_state": ["The learned potential PET-OMat, first guess at the structure, which DFT may not use (12 atoms): 10 s on 4 vCPUs (AMD EPYC).", "r²SCAN single point, 6 runs (12 atoms): from 22 s (210 k-points, light settings) to 93 s (600 k-points) on 4 vCPUs (Intel Xeon), summing to 4.9 min.", "r²SCAN relaxation (12 atoms, 240 k-points, 6 steps): 14 s on 16 vCPUs (Intel Xeon).", "r²SCAN relaxation (12 atoms, 108 k-points, 5 steps): 74 s on 4 vCPUs (Intel Xeon).", "r²SCAN single point with band energies (12 atoms, 288 k-points, bands at 250 k-points): 27 s on 16 vCPUs (Intel Xeon).", "r²SCAN single point with density of states (12 atoms, 128 k-points, 1,024-point k-mesh for the density of states): 50 s on 16 vCPUs (Intel Xeon).", "r²SCAN+SOC single point with density of states (12 atoms, 128 k-points, 1,024-point k-mesh for the density of states): 43 s on 16 vCPUs (AMD EPYC).", "Together these used 61 vCPU-minutes."]}}